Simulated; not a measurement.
{"material": "amorphous SiO₂/largely crystalline HfO₂ with an oxide layer of 75% Be and 25% Ge", "family": "dipole layers between amorphous silica and largely crystalline hafnia", "design": {"dopant": "Be", "codopant": "Ge", "share": 25}, "added_cations_1e14_per_cm2": {"Be": 5.44, "Ge": 1.81}, "method": "Learned potentials made this structure. NEP89 quenched the two films, and PET-MAD relaxed them, and then, with every mass set to 25 u, melted the middle of the stack at 5000 K, held it at 3200 K for 4.5 ps, cooled it to 1400 K in 9 ps and then to 100 K, and relaxed it. r²SCAN at 500 eV (PAW, Γ point, dipole correction) then relaxed it for up to 12 steps, towards 0.12 eV/Å. Atoms tagged 0 stayed where the potentials put them, and those tagged 2 moved as one body. The undoped stacks' and crystalline oxides' values were calculated beforehand in the DFT code, with the same PAW files. A threshold shift is the vacuum step of a blank, which is the same stack with a layer of HfO₂, less this stack's.", "check_against_measurements": "This method missed its check: for six elements, differences between mean shifts were 0.32 V off, where 0.25 was allowed and predicting no change gives 0.44. That supports a large change's direction, and not its size. The other quantities are unchecked. No measured shift was compared for Be. No measured shift was compared for Ge.", "limits": "There is no silicon channel, gate metal or fixed charge, and the layer was put at the interface by hand. The potentials have no explicit long-range electrostatics. PET-MAD's energies favour large dipoles more than r²SCAN's do, so it probably exaggerates differences between layers. The slab's free faces can set its gap. The melt's height is fixed by an assumed volume for each oxide, which the added thickness mostly repeats.", "note": "This is one small glass. Its step scatters from glass to glass by 0.6 to 1.2 V, depending on the layer, so only the mean of many is a prediction. A state's shares are as the DFT code divides it among the atoms, and another division would give other shares.", "zero_of_the_shifts": "The blank only adds HfO₂ to HfO₂, which should shift nothing, yet its vacuum step lies 0.26 ± 0.05 V from that of the stack with no layer, for an unknown cause. So the zero of these shifts is unsure by about that much, and those from the blank were mostly more negative than the measured ones.", "threshold_shift_of_all_cells_V": {"mean": 0.095, "standard_error": 0.079, "cells": 124, "mean_from_the_stack_with_no_layer": 0.355}, "r2SCAN": {"vacuum_step_hafnia_less_silica_eV": -1.706, "slab_gap_eV": 3.94, "highest_filled_state_shares": {"O": 0.95, "Si": 0.01, "Hf": 0.02, "Be": 0.01, "Ge": 0.01}, "lowest_empty_state_shares": {"O": 0.41, "Si": 0.0, "Hf": 0.59, "Be": 0.0, "Ge": 0.0}, "threshold_shift_V": 0.615, "largest_force_left_eV_per_angstrom": 0.097, "dopants": {"Be": {"effective_coordination_number": 2.78, "oxygen_bond_angstrom": 1.544, "share_of_its_oxygens_on_Si": 0.29, "share_of_its_oxygens_on_Hf": 0.64}, "Ge": {"effective_coordination_number": 4.09, "oxygen_bond_angstrom": 1.771, "share_of_its_oxygens_on_Si": 0.43, "share_of_its_oxygens_on_Hf": 0.29}}, "Si_O_Si_bridges": 42, "oxygens_on_one_Si": 12, "O_O_bonds": 0}, "structure_from_the_learned_potentials": {"cell_angstrom": [10.5, 10.5, 28.0], "elements": "O O O Si O O Si Si O O O O O O Si O O Si Si O O O Si O O Si Si Si Si O O O Si Si O O O O O O O O O Si O Si O O O O O O Si Si Si O Si O Si O Si O O Si O Si Si O O O O O O O Hf Hf O O O Hf O O O Hf O Hf Hf O O O O Hf O Hf O O Hf O Hf O Hf O O Hf O Hf O O O O O O Hf O O O O Hf Hf Hf O O O O O Hf O Hf O O O Hf Hf Hf O O Hf O Hf O O O O O O O Be O O O Be Be Be Ge O Be Be O Ge O O O", "tags": "010101000100110001111001111100000010100001110011001100111000000011110011212111122111122221111111211112222122122221112211222111121211211221221121111111111111111111", "positions_angstrom": [[1.491, 1.993, 8.81], [3.092, 2.414, 10.751], [9.067, 2.102, 5.305], [6.194, 9.229, 10.893], [9.126, 8.83, 7.462], [0.71, 3.982, 11.93], [10.117, 4.784, 8.186], [3.852, 3.66, 6.474], [1.049, 8.034, 7.529], [4.873, 8.584, 10.233], [8.272, 7.332, 5.462], [5.706, 0.946, 8.032], [7.397, 2.042, 9.851], [0.263, 10.274, 8.493], [5.2, 6.271, 7.088], [8.322, 10.027, 5.267], [3.523, 3.583, 8.034], [0.64, 0.845, 9.611], [4.614, 5.204, 13.608], [9.624, 6.068, 12.373], [9.58, 9.48, 12.146], [2.605, 4.09, 5.561], [10.39, 8.672, 8.465], [3.839, 9.834, 16.78], [5.751, 8.372, 13.956], [8.595, 2.237, 10.944], [8.98, 0.108, 13.139], [9.917, 4.82, 11.417], [1.323, 4.971, 5.936], [8.034, 4.657, 5.658], [4.728, 7.453, 6.082], [4.507, 6.543, 8.536], [7.152, 0.854, 8.783], [3.943, 8.838, 6.378], [2.525, 7.331, 9.904], [4.949, 4.838, 6.384], [10.194, 5.108, 9.773], [9.481, 3.463, 7.482], [6.614, 1.457, 5.586], [8.233, 0.871, 7.564], [0.058, 4.29, 5.196], [7.075, 9.987, 9.74], [3.912, 6.53, 14.258], [3.851, 7.879, 9.2], [1.112, 4.947, 7.564], [1.286, 8.006, 5.916], [9.918, 1.714, 10.2], [10.035, 0.422, 14.303], [4.82, 10.1, 5.951], [6.773, 6.34, 7.349], [8.656, 3.792, 11.349], [10.35, 8.196, 10.005], [9.26, 3.594, 5.865], [5.319, 1.043, 6.441], [2.628, 3.09, 9.307], [5.074, 4.105, 14.737], [6.079, 10.008, 13.677], [9.29, 6.03, 7.547], [9.034, 8.709, 5.838], [0.013, 8.662, 5.188], [8.076, 6.075, 6.465], [2.578, 8.879, 5.528], [1.52, 6.485, 5.439], [8.101, 0.973, 5.941], [7.002, 8.025, 11.711], [0.433, 9.01, 11.352], [6.683, 7.25, 13.107], [5.932, 5.854, 12.88], [3.565, 8.89, 7.957], [4.25, 2.17, 6.045], [5.749, 10.252, 12.101], [8.434, 1.376, 12.298], [6.864, 5.423, 22.105], [6.375, 4.287, 18.649], [4.151, 5.66, 22.205], [2.046, 5.44, 17.392], [2.28, 4.536, 9.983], [2.039, 3.732, 16.13], [6.942, 2.171, 16.796], [4.268, 1.758, 22.245], [8.175, 0.309, 22.247], [8.165, 5.194, 16.369], [8.887, 10.45, 17.267], [5.636, 0.455, 16.828], [4.072, 4.882, 17.491], [6.933, 7.351, 21.419], [1.369, 3.616, 20.636], [5.23, 7.373, 22.638], [10.449, 3.541, 22.224], [6.506, 0.095, 18.634], [2.582, 7.086, 16.328], [7.745, 8.934, 18.087], [9.211, 7.66, 17.428], [0.103, 0.173, 16.139], [8.238, 1.457, 19.893], [8.996, 3.79, 18.556], [9.526, 9.131, 22.04], [3.152, 9.31, 20.085], [5.316, 6.165, 18.44], [4.307, 2.117, 17.118], [2.558, 8.82, 18.157], [7.992, 8.109, 22.812], [8.278, 6.234, 20.274], [9.142, 5.16, 21.799], [5.659, 2.007, 20.812], [8.641, 1.969, 18.005], [2.682, 2.167, 21.163], [4.862, 5.448, 20.39], [6.385, 9.033, 16.572], [2.297, 5.073, 21.642], [2.946, 0.05, 22.404], [8.451, 9.064, 20.33], [6.353, 3.929, 20.657], [1.579, 5.421, 14.047], [1.961, 0.374, 18.58], [2.002, 3.733, 18.725], [10.225, 6.82, 22.285], [4.141, 8.987, 21.874], [1.882, 7.351, 14.104], [4.541, 7.892, 15.799], [4.599, 3.708, 22.719], [5.459, 0.068, 22.365], [7.986, 3.348, 21.703], [2.141, 2.68, 13.544], [0.856, 8.94, 16.871], [8.851, 5.754, 18.322], [0.062, 1.903, 17.188], [9.353, 1.852, 21.582], [10.02, 3.767, 14.917], [0.174, 0.403, 22.192], [5.873, 6.293, 16.233], [2.184, 2.106, 17.423], [6.795, 0.168, 20.739], [5.508, 3.708, 16.623], [0.066, 5.511, 17.036], [2.845, 7.401, 22.1], [1.655, 0.271, 20.671], [2.016, 0.842, 15.787], [1.261, 6.878, 20.893], [5.766, 8.822, 20.472], [0.327, 1.87, 20.138], [0.052, 5.264, 20.191], [0.803, 8.847, 21.008], [1.866, 6.94, 18.931], [3.737, 4.625, 12.387], [3.077, 8.973, 14.599], [3.045, 10.248, 15.432], [7.673, 10.048, 13.918], [10.407, 7.436, 14.832], [7.057, 7.052, 18.506], [9.422, 6.76, 13.742], [7.314, 6.206, 15.606], [2.082, 5.956, 9.747], [1.205, 3.798, 14.529], [7.866, 6.883, 14.21], [10.373, 7.738, 16.398], [9.618, 4.728, 15.996], [1.318, 8.126, 12.356], [2.437, 3.516, 11.992], [1.19, 10.389, 10.837], [5.31, 0.385, 14.774], [4.316, 7.761, 17.988]]}, "structure_after_r2SCAN": {"cell_angstrom": [10.5, 10.5, 28.0], "elements": "O O O Si O O Si Si O O O O O O Si O O Si Si O O O Si O O Si Si Si Si O O O Si Si O O O O O O O O O Si O Si O O O O O O Si Si Si O Si O Si O Si O O Si O Si Si O O O O O O O Hf Hf O O O Hf O O O Hf O Hf Hf O O O O Hf O Hf O O Hf O Hf O Hf O O Hf O Hf O O O O O O Hf O O O O Hf Hf Hf O O O O O Hf O Hf O O O Hf Hf Hf O O Hf O Hf O O O O O O O Be O O O Be Be Be Ge O Be Be O Ge O O O", "tags": "010101000100110001111001111100000010100001110011001100111000000011110011212111122111122221111111211112222122122221112211222111121211211221221121111111111111111111", "positions_angstrom": [[1.491, 1.993, 8.81], [3.144, 2.403, 10.693], [9.067, 2.102, 5.305], [6.247, 9.225, 10.788], [9.126, 8.83, 7.462], [0.678, 3.955, 11.911], [10.117, 4.784, 8.186], [3.852, 3.66, 6.474], [1.049, 8.034, 7.529], [4.9, 8.596, 10.187], [8.272, 7.332, 5.462], [5.706, 0.946, 8.032], [7.342, 2.057, 9.837], [0.264, 10.276, 8.477], [5.2, 6.271, 7.088], [8.322, 10.027, 5.267], [3.523, 3.583, 8.034], [0.606, 0.862, 9.588], [4.588, 5.239, 13.419], [9.619, 6.091, 12.28], [9.509, 9.476, 12.053], [2.605, 4.09, 5.561], [10.39, 8.672, 8.465], [3.781, 9.86, 16.576], [5.72, 8.384, 13.751], [8.553, 2.254, 10.905], [8.937, 0.11, 13.048], [9.89, 4.806, 11.384], [1.323, 4.971, 5.936], [8.034, 4.657, 5.658], [4.728, 7.453, 6.082], [4.507, 6.543, 8.536], [7.152, 0.854, 8.783], [3.943, 8.838, 6.378], [2.548, 7.342, 9.92], [4.949, 4.838, 6.384], [10.156, 5.071, 9.761], [9.481, 3.463, 7.482], [6.614, 1.457, 5.586], [8.233, 0.871, 7.564], [0.058, 4.29, 5.196], [7.148, 9.956, 9.653], [3.891, 6.557, 14.08], [3.861, 7.886, 9.19], [1.112, 4.947, 7.564], [1.286, 8.006, 5.916], [9.872, 1.737, 10.144], [10.038, 0.452, 14.147], [4.82, 10.1, 5.951], [6.773, 6.34, 7.349], [8.617, 3.796, 11.341], [10.339, 8.179, 9.984], [9.26, 3.594, 5.865], [5.319, 1.043, 6.441], [2.632, 3.069, 9.279], [5.047, 4.11, 14.506], [6.073, 10.021, 13.531], [9.29, 6.03, 7.547], [9.034, 8.709, 5.838], [0.013, 8.662, 5.188], [8.076, 6.075, 6.465], [2.578, 8.879, 5.528], [1.52, 6.485, 5.439], [8.101, 0.973, 5.941], [7.061, 8.016, 11.564], [0.388, 9.035, 11.302], [6.669, 7.257, 12.941], [5.908, 5.878, 12.686], [3.565, 8.89, 7.957], [4.25, 2.17, 6.045], [5.82, 10.288, 11.954], [8.37, 1.379, 12.238], [6.759, 5.433, 21.86], [6.297, 4.293, 18.415], [4.046, 5.67, 21.96], [1.984, 5.438, 17.157], [2.219, 4.499, 9.958], [1.946, 3.715, 15.941], [6.884, 2.174, 16.571], [4.163, 1.767, 21.999], [8.07, 0.318, 22.002], [8.096, 5.176, 16.15], [8.821, 10.451, 17.05], [5.562, 0.489, 16.618], [4.008, 4.903, 17.223], [6.828, 7.36, 21.173], [1.264, 3.626, 20.39], [5.125, 7.383, 22.393], [10.344, 3.55, 21.979], [6.414, 0.086, 18.405], [2.538, 7.142, 16.153], [7.665, 8.932, 17.855], [9.152, 7.663, 17.234], [0.071, 0.176, 15.981], [8.131, 1.47, 19.652], [8.922, 3.792, 18.312], [9.421, 9.14, 21.795], [3.056, 9.324, 19.852], [5.232, 6.175, 18.201], [4.253, 2.148, 16.902], [2.504, 8.812, 17.924], [7.887, 8.118, 22.566], [8.174, 6.243, 20.029], [9.037, 5.17, 21.553], [5.554, 2.016, 20.566], [8.584, 1.972, 17.774], [2.577, 2.176, 20.918], [4.757, 5.457, 20.145], [6.313, 9.052, 16.336], [2.192, 5.082, 21.397], [2.841, 0.059, 22.159], [8.346, 9.073, 20.084], [6.248, 3.938, 20.411], [1.562, 5.434, 13.965], [1.87, 0.377, 18.344], [1.961, 3.763, 18.509], [10.12, 6.83, 22.039], [4.036, 8.996, 21.629], [1.856, 7.364, 13.991], [4.518, 7.931, 15.598], [4.494, 3.717, 22.474], [5.354, 0.077, 22.119], [7.882, 3.357, 21.458], [2.174, 2.683, 13.434], [0.79, 8.932, 16.691], [8.784, 5.757, 18.109], [0.004, 1.917, 16.985], [9.248, 1.862, 21.336], [9.945, 3.768, 14.693], [0.069, 0.412, 21.947], [5.823, 6.297, 16.023], [2.141, 2.121, 17.213], [6.69, 0.177, 20.494], [5.474, 3.725, 16.388], [0.002, 5.516, 16.809], [2.74, 7.41, 21.855], [1.55, 0.28, 20.426], [1.97, 0.853, 15.592], [1.156, 6.887, 20.648], [5.661, 8.831, 20.226], [0.218, 1.885, 19.887], [-0.059, 5.277, 19.938], [0.698, 8.856, 20.762], [1.817, 6.921, 18.71], [3.686, 4.695, 12.205], [3.066, 8.996, 14.398], [3.002, 10.274, 15.22], [7.654, 10.041, 13.854], [10.36, 7.467, 14.676], [6.981, 7.054, 18.255], [9.387, 6.803, 13.614], [7.258, 6.205, 15.415], [2.188, 5.946, 9.777], [1.134, 3.791, 14.33], [7.827, 6.902, 14.06], [10.313, 7.747, 16.22], [9.551, 4.717, 15.789], [1.286, 8.146, 12.269], [2.435, 3.514, 11.89], [1.145, 10.42, 10.823], [5.249, 0.405, 14.573], [4.282, 7.793, 17.786]]}, "run_times": ["melt and quench of 2 cells with the learned potential PET-MAD, 64 runs (162 atoms): 2,275 to 5,627 s each on 4 vCPUs (AMD EPYC, Intel Xeon).", "r²SCAN relaxation, 128 runs (162 atoms): 109 to 960 s each on 16 vCPUs (AMD EPYC, Intel Xeon).", "HSE06 single point, 4 runs (162 atoms): 334 to 816 s each on 16 vCPUs (AMD EPYC, Intel Xeon)."]}